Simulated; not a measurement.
{"formula": "C18H18CoN4O6", "space_group": "P-1", "property": "electric field gradients and quadrupole couplings", "method": {"name": "r²SCAN+rVV10", "program": "dft", "known_error": "In our tests on 74 crystals, none a known magnet or with a U, 83 quadrupole couplings lay typically 10% from the measured ones, but small ones can be far off, and in four salts with nearly degenerate d orbitals Fe's Mössbauer splittings were mostly 1.6 to 3 times too large."}, "notes": ["The gradients are for atoms at rest. Vzz is the tensor's principal value of largest size. A coupling is the size of eQVzz/h, for the isotope's tabulated quadrupole moment Q (Stone, IAEA, INDC(NDS)-0833, 2021). A site's number counts its element's sites in the structure's order.", "The gradients are those of the magnetic state, whose order, uneven filling of the orbitals or slight distortion can give a site a gradient or an asymmetry that the structure's symmetry forbids. Where it makes a site's atoms differ, the largest is given. An NQR line leaves out the hyperfine field of that order, which would split it.", "Our tests had no ²H, and no ¹⁴N in a molecule. Where water or a CH₃, NH₃ or NH₄ group turns, a measured coupling is an average, and can be far smaller.", "The remaining notes are on the crystal's structure and ground state.", "Without a U, the gap in r²SCAN+rVV10 of a compound with moments on an open d shell can be several times too narrow.", "r²SCAN+rVV10 can choose the wrong magnetic order, or give one to a crystal that really has none."], "caution": "Some of these results are doubtful; see the notes after them.", "values": {"sites": {"N1": {"Vzz_1e21_V_per_m2": -5.13, "asymmetry": 0.69, "isotope": "14N", "quadrupole_coupling_size_MHz": 2.54, "highest_NQR_line_MHz": 2.34}, "N2": {"Vzz_1e21_V_per_m2": -5.15, "asymmetry": 0.39, "isotope": "14N", "quadrupole_coupling_size_MHz": 2.54, "highest_NQR_line_MHz": 2.16}, "H1": {"Vzz_1e21_V_per_m2": 2.88, "asymmetry": 0.06, "isotope": "2H", "quadrupole_coupling_size_MHz": 0.199, "highest_NQR_line_MHz": 0.152}, "H2": {"Vzz_1e21_V_per_m2": 2.76, "asymmetry": 0.09, "isotope": "2H", "quadrupole_coupling_size_MHz": 0.191, "highest_NQR_line_MHz": 0.147}, "H3": {"Vzz_1e21_V_per_m2": 2.91, "asymmetry": 0.09, "isotope": "2H", "quadrupole_coupling_size_MHz": 0.201, "highest_NQR_line_MHz": 0.155}, "H4": {"Vzz_1e21_V_per_m2": 2.99, "asymmetry": 0.14, "isotope": "2H", "quadrupole_coupling_size_MHz": 0.206, "highest_NQR_line_MHz": 0.162}, "H5": {"Vzz_1e21_V_per_m2": 2.99, "asymmetry": 0.16, "isotope": "2H", "quadrupole_coupling_size_MHz": 0.206, "highest_NQR_line_MHz": 0.163}, "H6": {"Vzz_1e21_V_per_m2": 3.72, "asymmetry": 0.1, "isotope": "2H", "quadrupole_coupling_size_MHz": 0.257, "highest_NQR_line_MHz": 0.2}, "H7": {"Vzz_1e21_V_per_m2": 2.91, "asymmetry": 0.08, "isotope": "2H", "quadrupole_coupling_size_MHz": 0.201, "highest_NQR_line_MHz": 0.155}, "H8": {"Vzz_1e21_V_per_m2": 2.96, "asymmetry": 0.08, "isotope": "2H", "quadrupole_coupling_size_MHz": 0.204, "highest_NQR_line_MHz": 0.158}, "H9": {"Vzz_1e21_V_per_m2": 2.82, "asymmetry": 0.03, "isotope": "2H", "quadrupole_coupling_size_MHz": 0.195, "highest_NQR_line_MHz": 0.147}, "Co": {"Vzz_1e21_V_per_m2": -13.9, "asymmetry": 0.71, "Vzz_axis": "at 67° to its shortest bond (to O)", "isotope": "59Co", "quadrupole_coupling_size_MHz": 142, "highest_NQR_line_MHz": 28.7}, "C1": {"Vzz_1e21_V_per_m2": 2.41, "asymmetry": 0.28}, "C2": {"Vzz_1e21_V_per_m2": -2.22, "asymmetry": 0.3}, "C3": {"Vzz_1e21_V_per_m2": -2.37, "asymmetry": 0.5}, "C4": {"Vzz_1e21_V_per_m2": 2.78, "asymmetry": 0.08}, "C5": {"Vzz_1e21_V_per_m2": -2.66, "asymmetry": 0.14}, "C6": {"Vzz_1e21_V_per_m2": 2.54, "asymmetry": 0.13}, "C7": {"Vzz_1e21_V_per_m2": 2.36, "asymmetry": 0.32}, "C8": {"Vzz_1e21_V_per_m2": 3.62, "asymmetry": 0.41}, "C9": {"Vzz_1e21_V_per_m2": 3.46, "asymmetry": 0.47}, "O1": {"Vzz_1e21_V_per_m2": -12.7, "asymmetry": 0.82, "isotope": "17O", "quadrupole_coupling_size_MHz": 7.84, "highest_NQR_line_MHz": 2.14}, "O2": {"Vzz_1e21_V_per_m2": -12.9, "asymmetry": 0.51, "isotope": "17O", "quadrupole_coupling_size_MHz": 7.98, "highest_NQR_line_MHz": 2.29}, "O3": {"Vzz_1e21_V_per_m2": -12.0, "asymmetry": 0.76, "isotope": "17O", "quadrupole_coupling_size_MHz": 7.42, "highest_NQR_line_MHz": 2.04}}}, "structure": {"cell": {"a": 6.924, "b": 8.491, "c": 8.762, "alpha": 100.28, "beta": 114.08, "gamma": 102.63}, "sites": [["N", "2i", 0.1316, 0.9855, 0.2565], ["N", "2i", 0.2677, 0.0646, 0.5462], ["H", "2i", 0.073, 0.6468, 0.0837], ["H", "2i", 0.1727, 0.4465, 0.2542], ["H", "2i", 0.1775, 0.2336, 0.3963], ["H", "2i", 0.2839, 0.9818, 0.9103], ["H", "2i", 0.3189, 0.1364, 0.6712], ["H", "2i", 0.3195, 0.8428, 1.0048], ["H", "2i", 0.3297, 0.5375, 0.5772], ["H", "2i", 0.3889, 0.8287, 0.7381], ["H", "2i", 0.405, 0.5452, 0.1263], ["Co", "1a", 0, 0, 0], ["C", "2i", 0.1399, 0.6853, 0.2249], ["C", "2i", 0.1712, 0.8492, 0.3156], ["C", "2i", 0.1908, 0.1096, 0.3979], ["C", "2i", 0.1959, 0.5747, 0.3218], ["C", "2i", 0.2579, 0.8981, 0.4992], ["C", "2i", 0.2842, 0.6261, 0.5049], ["C", "2i", 0.3176, 0.7888, 0.597], ["C", "2i", 0.3515, 0.2809, 1.0027], ["C", "2i", 0.4417, 0.4658, 0.0373], ["O", "2i", 0.2035, 0.8824, 0.9305], ["O", "2i", 0.233, 0.2349, 0.0743], ["O", "2i", 0.3966, 0.1801, 0.9057]], "relaxed_in": "r²SCAN+rVV10", "starting_structure": "a measured one from the Crystallography Open Database"}, "ground_state": {"method": "r²SCAN+rVV10", "program": "dft", "energy_above_hull_meV_per_atom": 161, "magnetic_order": "ferromagnetic", "kind_of_order_is_decided_in_this_method": false}, "notes_on_the_results": {"notes": ["By Löwdin's projections, Co's d orbitals hold 7.25 electrons, and dxy + dx²−y² − (dxz + dyz)/2 − dz² is −0.41, with z along the axis of Vzz. These counts move charge from anions to cations, so they compare only between sites with like neighbours, and to about 0.03 electron. A positive imbalance makes Vzz more positive, but uneven p orbitals, which aren't counted, often outweigh it.", "Where the asymmetry is near 1, Vzz's sign and axis say little.", "The remaining notes are on the crystal's structure and ground state.", "The magnetic order is undecided, since the lowest states are too close to rank with confidence."]}, "run_times": {"this_property": ["r²SCAN+rVV10 single point with electric field gradients (47 atoms, 96 k-points, spin-polarised): 2.5 min on 16 vCPUs (AMD EPYC).", "r²SCAN+rVV10 single point (47 atoms, 96 k-points, spin-polarised): 2.8 min on 16 vCPUs (AMD EPYC).", "Together these used 86 vCPU-minutes."]}}